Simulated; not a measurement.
{"formula": "K4AgBr5", "space_group": "I4", "property": "band gap", "method": {"name": "HSE06, without phonons or spin–orbit coupling, but for the values that name the coupling", "program": "dft"}, "notes": ["Coordinates of k are in the reciprocal axes of the conventional cell."], "structure": {"cell": {"a": 10.019, "c": 6.46}, "sites": [["K", "8c", 0.0933, 0.2992, 0], ["Ag", "2a", 0, 0, 0.454], ["Br", "2a", 0, 0, 0.0157], ["Br", "8c", 0.0916, 0.2767, 0.5008]], "relaxed_in": "r²SCAN+rVV10", "starting_structure": "a calculated one from the Alexandria database"}, "values": {"band_gap_eV": 4.19, "gap_type": "indirect", "valence_top_at": "zone-boundary point k = (0.5, 0.5, 0.5)", "conduction_bottom_at": "Γ", "least_direct_gap_eV": 4.32, "least_direct_gap_at": "Γ", "band_gap_with_spin_orbit_eV": 4.17}, "ground_state": {"method": "r²SCAN+rVV10", "program": "dft", "energy_above_hull_meV_per_atom": 30, "band_gap_eV": 3.33, "magnetic_order": "none"}, "notes_on_the_results": {"notes": ["The gap with spin–orbit coupling is HSE06's, less the 0.02 eV that the coupling takes from the gap in r²SCAN on this structure."], "on_the_method": {"known_error": "In our tests on ten ionic halides to which it gave 4 to 6 eV, HSE06 was 1.1 to 2.6 eV narrower than the measured band gap."}}, "run_times": {"this_property": ["HSE06 single point with band energies (10 atoms, 3×3×3 k-mesh, bands at 4 k-points): 15 s on 16 vCPUs (AMD EPYC).", "r²SCAN single point, 2 runs (10 atoms): 8 s (32 k-points) and 18 s (160 k-points) on 4 vCPUs (Intel Xeon).", "r²SCAN single point with band energies, 2 runs (10 atoms, 32 k-points): 18 s (bands at 29 k-points) and 24 s (bands at 37 k-points) on 4 vCPUs (Intel Xeon).", "r²SCAN+SOC single point with band energies (10 atoms, 32 k-points, with a search for the band edges over many further k-points): 55 s on 16 vCPUs (Intel Xeon).", "Together these used 23 vCPU-minutes.", "Of these, the runs added for a study of the band edges with spin–orbit coupling (methods run: r²SCAN, r²SCAN+SOC) used 19 vCPU-minutes.", "A calculation may also rest on runs that weren't added for it."]}}